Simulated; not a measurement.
{"formula": "AuNb(PO4)2", "space_group": "C2/m", "property": "effective masses", "method": {"name": "r²SCAN without spin–orbit coupling or phonons, as the bare bands' conductivity masses, averaged over each edge's carriers at 300 K", "program": "The DFT code and BoltzTraP2 26.3.1", "known_error": "We have no test on bands as narrow as its holes', whose masses depend strongly on the functional, and whose real carriers often hop as small polarons, while in our tests the electrons' masses of 12 semiconductors were 8% off HSE06's."}, "notes": ["A carrier's mass is the harmonic mean over directions.", "The distance to the next band is the least at one k-point, among the states within 0.1 eV of the edge.", "Spin–orbit coupling on its heavy atoms can change the masses markedly.", "Coordinates of k are in the reciprocal axes of the conventional cell.", "The remaining notes are on the crystal's structure and ground state.", "In our tests on compounds of Rh, Ir, Pd, Pt or Au with oxygen or a halogen, the gap in r²SCAN was typically 30 to 50% narrower than HSE06's, which may itself be too wide.", "With spin–orbit coupling a gap in r²SCAN is usually too narrow, so it needn't be nearer the real one than the gap without."], "values": {"electron_mass_mₑ": 1.4, "electron_masses_by_direction_mₑ": {"along b": 0.8, "at 2° from a": 1.2, "at 2° from the normal to the ab plane": 29}, "electron_density_of_states_mass_mₑ": 2.1, "effective_density_of_conduction_states_at_300_K_per_cm3": 7.5e+19, "conduction_bottom_at": "Γ", "distance_to_the_next_conduction_band_eV": 0.09, "hole_mass_mₑ": 9.7, "hole_masses_by_direction_mₑ": {"at 16° from [101]": 7.7, "along b": 10, "at 19° from [10−1]": 12}, "hole_density_of_states_mass_mₑ": 11, "effective_density_of_valence_states_at_300_K_per_cm3": 9.1e+20, "valence_top_at": "zone-boundary point k = (0.5, 0.5, −0.5)", "distance_to_the_next_valence_band_eV": 0.0}, "structure": {"cell": {"a": 8.915, "b": 5.263, "c": 8.488, "beta": 103.99}, "sites": [["Au", "2a", 0, 0, 0], ["Nb", "2c", 0, 0, 0.5], ["P", "4i", 0.2963, 0, 0.2965], ["O", "4i", 0.1764, 0, 0.4017], ["O", "4i", 0.2245, 0, 0.118], ["O", "8j", 0.0998, 0.2649, 0.6534]], "relaxed_in": "r²SCAN", "starting_structure": "a calculated one from the Alexandria database"}, "ground_state": {"method": "r²SCAN", "program": "dft", "energy_above_hull_meV_per_atom": 30, "magnetic_order": "none"}, "run_times": {"this_property": ["r²SCAN single point with band energies, 5 runs (12 atoms, 63 k-points): from 8 s (bands at 85 k-points) to 15 s (bands at 294 k-points) on 16 vCPUs (AMD EPYC), summing to 60 s.", "BoltzTraP2, band interpolation and Boltzmann transport (12 atoms, 5 bands, 594 irreducible k-points): 6 s on 4 vCPUs (AMD EPYC).", "Together these used 16 vCPU-minutes."]}}